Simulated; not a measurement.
{"series": "Loss of OH from B(OH)2Z as a radical, in the gas", "what_changes": "the ligand Z, which stays", "about": "These values are gathered from the members' own records, and the series may have further members that aren't given here. A pair of members is compared in the methods that have both. The methods disagree on it if two put it in opposite orders, each by more than any stated margin, and it's otherwise too close to tell if one is within that margin. Signs are counted likewise. A percentage is null where the mean size is within the margin. Agreement between methods doesn't show that they're right.", "quantities": [{"quantity": "the reaction's enthalpy at 298 K, in kJ/mol", "methods_and_checks": ["Single points, in Gaussian bases, on PBE0-D3(BJ) structures, with shared vibrational and spin–orbit terms. CCSD(T) is in a triple-zeta basis, with MP2's correction to quadruple zeta. A member may never have been made. The check that follows covers only the members that are marked as within it. On 36 measured main-group bond enthalpies (nearly all to H, halogens or alkyls, and none of them to Ga or In), ωB97M-V is off by a mean of 10 kJ/mol (3.1%), and passes the marks that were set beforehand."], "members": [{"member": "BMe(OH)2 (Z = Me)", "ωB97M-V": 619.6, "PBE0-D3(BJ)": 598.5, "r²SCAN-D4": 591.6, "ωB97M(2)": 618.5, "CCSD(T)": 614.8}, {"member": "BF(OH)2 (Z = F)", "ωB97M-V": 622.9, "PBE0-D3(BJ)": 602.2, "r²SCAN-D4": 594.6, "ωB97M(2)": 620.0, "CCSD(T)": 618.5}, {"member": "BCl(OH)2 (Z = Cl)", "ωB97M-V": 619.1, "PBE0-D3(BJ)": 597.8, "r²SCAN-D4": 590.1, "ωB97M(2)": 616.5, "CCSD(T)": 611.9}, {"member": "B(NMe2)(OH)2 (Z = NMe2, dimethylamido)", "ωB97M-V": 602.4, "PBE0-D3(BJ)": 578.7, "r²SCAN-D4": 571.0, "ωB97M(2)": 598.5, "CCSD(T)": 595.5}, {"member": "B(OH)3 (Z = OH, hydroxo)", "ωB97M-V": 617.7, "PBE0-D3(BJ)": 596.8, "r²SCAN-D4": 589.1, "ωB97M(2)": 615.5, "CCSD(T)": 613.5}], "agreement": {"margin": 4.0, "all methods": {"on_each_member's_sign": {"agree": 5, "disagree": 0}, "on_each_pair's_order": {"agree": 5, "disagree": 0, "too_close_to_tell": 5}}, "PBE0-D3(BJ) against ωB97M-V": {"on_each_member's_sign": {"agree": 5, "disagree": 0}, "on_each_pair's_order": {"agree": 5, "disagree": 0, "too_close_to_tell": 5}, "mean_difference": -21.5, "mean_absolute_difference_as_percent_of_the_mean_size": 3.5, "mean_absolute_difference_in_changes_between_members_as_percent_of_their_mean_size": 14.9}, "r²SCAN-D4 against ωB97M-V": {"on_each_member's_sign": {"agree": 5, "disagree": 0}, "on_each_pair's_order": {"agree": 5, "disagree": 0, "too_close_to_tell": 5}, "mean_difference": -29.1, "mean_absolute_difference_as_percent_of_the_mean_size": 4.7, "mean_absolute_difference_in_changes_between_members_as_percent_of_their_mean_size": 17.5}, "ωB97M(2) against ωB97M-V": {"on_each_member's_sign": {"agree": 5, "disagree": 0}, "on_each_pair's_order": {"agree": 5, "disagree": 0, "too_close_to_tell": 5}, "mean_difference": -2.54, "mean_absolute_difference_as_percent_of_the_mean_size": 0.4, "mean_absolute_difference_in_changes_between_members_as_percent_of_their_mean_size": 14.7}, "CCSD(T) against ωB97M-V": {"on_each_member's_sign": {"agree": 5, "disagree": 0}, "on_each_pair's_order": {"agree": 5, "disagree": 0, "too_close_to_tell": 5}, "mean_difference": -5.5, "mean_absolute_difference_as_percent_of_the_mean_size": 0.9, "mean_absolute_difference_in_changes_between_members_as_percent_of_their_mean_size": 19.8}}}, {"quantity": "the length of the bond that breaks, in Å", "methods_and_checks": ["Relaxed in PBE0-D3(BJ), in the DFT code. On 33 measured gas-phase bond lengths, PBE0-D3(BJ) is off by a mean of 0.009 Å (0.5%), and passes the marks that were set beforehand."], "members": [{"member": "BMe(OH)2 (Z = Me)", "PBE0-D3(BJ)": 1.373}, {"member": "BF(OH)2 (Z = F)", "PBE0-D3(BJ)": 1.361}, {"member": "BCl(OH)2 (Z = Cl)", "PBE0-D3(BJ)": 1.349}, {"member": "B(NMe2)(OH)2 (Z = NMe2, dimethylamido)", "PBE0-D3(BJ)": 1.38}, {"member": "B(OH)3 (Z = OH, hydroxo)", "PBE0-D3(BJ)": 1.366}]}]}